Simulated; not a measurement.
{"subject": "Segregation of Ti in place of Al to the Σ3 (112)[1-10] symmetric tilt boundary of RuAl (CsCl type)", "series": ["Guests in place of Al at the Σ3 (112)[1-10] symmetric tilt boundary of RuAl (CsCl type), in which the guest changes", "Ti in place of Al at the grain boundaries of RuAl (CsCl type), in which the boundary changes"], "method": "Plane-wave PAW r²SCAN, at a cutoff of 450 eV, with no spin–orbit coupling, zero-point energy or entropy. The periodic cell has 176 sites and one guest for every 0.87 nm² of the boundary, 9.9 Å from its images. Its size is fixed, and its second boundary, whose atoms are held, is 13.5 Å away. The learned potential PET-MAD proposed forms at the boundary from 30 starts. r²SCAN relaxed 3 of those forms, mostly the likeliest to be lowest. The perfect crystal, in a cell of 128 sites, was searched likewise. Throughout, the perfect crystal included, the guest replaces one Al atom. It may prefer another sort of site, which isn't compared here. A guest beside a vacancy wasn't tried, and a large one may lie lower there. Relaxations ran to 0.015 eV/Å, looser than the program's default, on 4 k-points with a Gaussian smearing of 0.25 eV. Each energy is a single point on 24 k-points, at a smearing of 0.15 eV, with a search for lower electronic states, extrapolated to no smearing. In those the program solves a few k-points and interpolates to the rest, which isn't its default, and the search's trials take a coarser mesh. The other cells' meshes are about as dense. The other methods are such single points on r²SCAN's lowest structures, scaled to their own volume of RuAl: PBEsol (360 eV, lengths × 0.9975) and RPBE (360 eV, lengths × 1.0131). Neighbours are an element's atoms up to 1.25 times as far as its nearest. A segregation energy is a form's energy less that of the guest's lowest form in the perfect crystal, so a negative one means that the boundary binds it. Whether the guest would dissolve or precipitate isn't tested.", "known_errors": "In our tests on 6 cases in conducting compounds, twice the area moved the lowest segregation energy by 0.03 eV on average (3% of the mean size, and at most 0.05 eV), and the change in the work of separation by 0.02 eV on average (2% of the mean size, and at most 0.03 eV). Harder searches on other potentials found a form over 0.05 eV lower, in the bulk or at the boundary, in 1 of 20 random cases, and on the faces in 1 of 20. The wider cells were of NiAl, RuAl and TiN, the searches were in those, ZrN and TaN, and neither had a silicide or an antisite.", "lab_check": "Too few measurements could be compared to pass or fail our segregation energies in conducting compounds. Against the only one, a loosely measured free energy in NiAl, r²SCAN bound the guest too strongly, by 438% of the measured size.", "clean_boundary": {"method": "r²SCAN", "crystal": "CsCl type", "sigma": 3, "disorientation_deg": 60.0, "energy_J_m2": 0.633, "excess_volume_A": 0.14, "work_of_separation_J_m2": 4.86, "roomiest_hole_radius_A": 1.87, "roomiest_hole_radius_in_the_bulk_A": 1.67, "repeat_in_coincidence_cells": 1, "found_by": "A search of 1,492 trials on interatomic potentials, ranked by the learned PET-MAD, varied the grains' slide, the boundary's number of atoms and its repeat, at the crystal's composition. r²SCAN relaxed the lowest candidates, and this is the lowest of those that ended soundly, or the simplest that ties with it."}, "doubts": ["Some of these results are doubtful; see the notes after them."], "in_the_perfect_crystal": [{"form": "in place of Al", "r²SCAN": {"site_without_the_guest": {"neighbours": "8 Ru at a mean 2.58 Å and 6 Al at a mean 2.98 Å", "Voronoi_volume_A3": 13.3}, "guest_to_neighbours_A": {"Ru": [2.61, 2.61, 2.61, 2.61, 2.61, 2.61, 2.61, 2.61], "Al": [2.98, 2.98, 2.98, 2.98, 2.98, 2.98]}, "guest_Voronoi_volume_A3": 13.5, "largest_move_of_the_host_A": 0.02, "guest_Bader_charge_e": 1.5, "guest_Hirshfeld_moment_muB": 0.0}, "PBEsol": {"guest_Hirshfeld_moment_muB": 0.0}, "RPBE": {"guest_Hirshfeld_moment_muB": 0.0}}], "at_the_boundary": [{"form": "in place of Al, on the plane (the roomiest site)", "such_places_per_nm2": 4.59, "r²SCAN": {"site_without_the_guest": {"neighbours": "8 Ru at a mean 2.61 Å and 6 Al at a mean 3.04 Å", "Voronoi_volume_A3": 13.8}, "guest_to_neighbours_A": {"Ru": [2.56, 2.58, 2.62, 2.62, 2.65, 2.65, 2.65, 2.65], "Al": [3.01, 3.01, 3.01, 3.01, 3.08, 3.08]}, "guest_Voronoi_volume_A3": 14.0, "largest_move_of_the_host_A": 0.05, "guest_Bader_charge_e": 1.47, "guest_Hirshfeld_moment_muB": 0.0, "segregation_energy_eV": -0.1}, "PBEsol": {"guest_Hirshfeld_moment_muB": 0.0}, "RPBE": {"guest_Hirshfeld_moment_muB": 0.0}}, {"form": "in place of Al, 2.5 Å from the plane (the tightest site)", "such_places_per_nm2": 9.18, "r²SCAN": {"site_without_the_guest": {"neighbours": "8 Ru at a mean 2.59 Å and 6 Al at a mean 3.00 Å", "Voronoi_volume_A3": 13.4}, "guest_to_neighbours_A": {"Ru": [2.58, 2.58, 2.59, 2.59, 2.63, 2.63, 2.63, 2.68], "Al": [2.95, 2.97, 2.97, 2.99, 2.99, 3.08]}, "guest_Voronoi_volume_A3": 13.6, "largest_move_of_the_host_A": 0.04, "guest_Bader_charge_e": 1.49, "guest_Hirshfeld_moment_muB": 0.0, "segregation_energy_eV": 0.03}}, {"form": "in place of Al, 1.4 Å from the plane", "such_places_per_nm2": 9.18, "r²SCAN": {"site_without_the_guest": {"neighbours": "7 Ru at a mean 2.59 Å and 6 Al at a mean 2.92 Å", "Voronoi_volume_A3": 13.7}, "guest_to_neighbours_A": {"Ru": [2.53, 2.56, 2.56, 2.59, 2.61, 2.7, 2.71], "Al": [2.76, 2.93, 2.95, 2.95, 2.98, 2.99]}, "guest_Voronoi_volume_A3": 13.9, "largest_move_of_the_host_A": 0.04, "guest_Bader_charge_e": 1.44, "guest_Hirshfeld_moment_muB": 0.0, "segregation_energy_eV": 0.15}}], "lowest_form": {"segregation_energy_eV": {"r²SCAN": -0.1, "PBEsol": -0.13, "RPBE": -0.1}, "agreement": "The methods agree on the sign. In r²SCAN, PBEsol and RPBE the boundary binds the guest. They span 0.03 eV, or 23% of the largest."}, "cohesion": {"method": "The cell is parted at the weakest cut that was found for the clean boundary (others may be as weak) by 13 Å of vacuum, with a dipole correction, and relaxed. The change in the work of separation is the guest's energy on the faces less that in its lowest form at the boundary (Rice and Wang's measure), so a positive one strengthens it and a negative one embrittles it. This is ideal brittle parting, with no plasticity, and it matters only as far as the guest gathers there. r²SCAN relaxed 3 of the potential's forms on the faces.", "lab_check": "Too few measurements could be compared to pass or fail our changes to cohesion in conducting compounds. r²SCAN had the right sign for 0 of 2 guests that mechanical tests find to strengthen NiAl's boundaries, or for 2 of 2 with the guest left where the cut finds it. No other compound was checked.", "doubts": ["Some of these results are doubtful; see the notes after them."], "with_the_guest_in_its_lowest_form_on_or_just_under_either_face": {"form": "in place of Al, 2.3 Å beneath the outermost plane of a face that ends in Al and Ru", "r²SCAN": {"site_without_the_guest": {"neighbours": "8 Ru at a mean 2.58 Å and 6 Al at a mean 2.99 Å", "Voronoi_volume_A3": 13.2}, "guest_to_neighbours_A": {"Ru": [2.5, 2.6, 2.6, 2.6, 2.61, 2.63, 2.65, 2.65], "Al": [2.96, 2.97, 2.97, 2.98, 2.98, 2.98]}, "guest_Voronoi_volume_A3": 13.5, "largest_move_of_the_host_A": 0.07, "guest_Bader_charge_e": 1.5, "guest_Hirshfeld_moment_muB": 0.04, "change_in_work_function_eV": 0.0, "segregation_energy_eV": -0.04}, "PBEsol": {"guest_Hirshfeld_moment_muB": 0.0}, "RPBE": {"guest_Hirshfeld_moment_muB": 0.0}, "change_in_work_of_separation_eV_per_guest": {"r²SCAN": 0.05, "PBEsol": 0.1, "RPBE": 0.06}, "at_this_coverage": {"r²SCAN": {"J_m2": 0.01, "percent_of_the_clean_work": 0.2}}, "agreement": "In PBEsol and RPBE it raises the work of separation of the boundary. In r²SCAN the value is within 0.05 eV of zero. They span 0.05 eV, or 50% of the largest."}, "with_the_guest_left_where_that_cut_finds_it": {"form": "in place of Al, in the outermost plane of a face that ends in Al and Ru", "r²SCAN": {"site_without_the_guest": {"neighbours": "5 Ru at a mean 2.56 Å and 3 Al at a mean 2.91 Å"}, "guest_to_neighbours_A": {"Ru": [2.42, 2.54, 2.55, 2.57, 2.61], "Al": [2.9, 2.9, 2.94]}, "largest_move_of_the_host_A": 0.07, "guest_Bader_charge_e": 1.26, "guest_Hirshfeld_moment_muB": 0.09, "change_in_work_function_eV": -0.15, "segregation_energy_eV": 0.37}, "PBEsol": {"guest_Hirshfeld_moment_muB": 0.0}, "RPBE": {"guest_Hirshfeld_moment_muB": 0.0}, "change_in_work_of_separation_eV_per_guest": {"r²SCAN": 0.47, "PBEsol": 0.39, "RPBE": 0.34}, "at_this_coverage": {"r²SCAN": {"J_m2": 0.09, "percent_of_the_clean_work": 1.8}}, "agreement": "The methods agree on the sign. In r²SCAN, PBEsol and RPBE it raises the work of this parting, which isn't the easiest. They span 0.13 eV, or 28% of the largest."}, "notes_on_the_results": {"doubts": ["In r²SCAN, on the faces, the cell without the guest is magnetic, which may be an artefact."]}}, "structure": {"about": "The lowest form at the boundary, relaxed in r²SCAN, in Å, from the guest outwards. The boundary is normal to z.", "cell": [[8.437, 5.167, 0.0], [-8.437, 5.167, 0.0], [0.0, 0.0, 27.069]], "atoms": "Ti 0.00 0.00 0.00; Ru 0.00 2.56 0.00; Ru 0.00 -2.58 0.00; Ru 0.00 -0.80 2.50; Ru 0.00 -0.81 -2.50; Ru 2.11 0.94 1.28; Ru -2.12 0.94 -1.28; Ru 2.12 0.94 -1.28; Ru -2.12 0.94 1.28; Al 2.11 -1.66 1.36; Al -2.11 -1.66 1.36; Al 2.11 -1.66 -1.36; Al -2.11 -1.67 -1.36; Al 0.00 1.78 -2.51; Al 0.00 1.78 2.51; Al 4.21 -0.05 0.00; Al -4.21 -0.05 0.00; Al 0.00 -3.38 2.52; Al 0.00 -3.38 -2.52; Al -2.11 0.03 -3.75; Al 2.11 0.03 -3.75; Al -2.10 0.03 3.75; Al 2.11 0.03 3.75; Al -2.11 3.50 -1.36; Al 2.12 3.50 -1.36; Al -2.11 3.50 1.36; Al 2.12 3.50 1.36; Ru 4.21 2.54 0.00; Ru -4.21 2.54 0.00; Ru -4.21 -0.77 2.46; Ru -4.21 -0.77 -2.46; Ru 4.22 -0.77 2.46; Ru 4.22 -0.77 -2.46; Ru 2.11 -2.55 3.74; Ru -2.11 -2.55 3.74; Ru -2.11 -2.55 -3.74; Ru 2.11 -2.55 -3.74; Ru 0.00 0.91 -4.94; Ru 0.00 4.38 -2.45; Ru 0.00 0.91 4.94; Ru 0.00 4.39 2.45; Ru -2.10 2.62 -3.74; Ru 2.11 2.62 -3.74; Ru -2.11 2.62 3.74; Ru 2.10 2.62 3.74; Al 0.00 5.14 0.00; Al 0.00 -1.68 -4.95; Al 0.00 -1.67 4.95; Al -4.22 1.81 -2.52; Al 4.22 1.81 -2.52; Al 4.22 1.81 2.52; Al -4.22 1.81 2.52; Al 0.00 3.50 -4.92; Al 0.00 3.50 4.92; Ru 6.32 0.94 1.26; Ru 6.32 0.94 -1.26; Ru -6.32 0.94 -1.26; Ru -6.33 0.94 1.26; Ru 0.00 -4.26 4.94; Ru 0.00 -4.26 -4.93; Ru -4.22 0.91 -4.93; Ru 4.22 0.91 -4.93; Ru -4.22 0.91 4.94; Ru 4.22 0.91 4.94; Ru -2.11 -0.84 -6.17; Ru 2.11 -0.84 -6.17; Ru 2.11 -0.83 6.17; Ru -2.11 -0.83 6.17; Al -4.22 -1.67 -4.92; Al 4.22 -1.67 4.92; Al 4.22 -1.67 -4.92; Al -4.22 -1.67 4.92; Al 2.11 1.75 -6.17; Al -2.11 1.75 -6.17; Al -2.11 1.75 6.17; Al 2.11 1.75 6.17; Al -6.33 0.03 3.75; Al -6.33 0.03 -3.75; Al 6.33 0.03 -3.75; Al 6.33 0.03 3.75; Al 2.11 -3.42 -6.17; Al -2.11 -3.42 -6.17; Al -2.11 -3.42 6.17; Al 2.11 -3.42 6.17; Al 0.00 0.05 -7.37; Al 0.00 0.05 7.37; Ru 0.00 -2.53 -7.37; Ru 0.00 -2.53 7.38; Ru 0.00 2.64 -7.37; Ru 0.00 2.64 7.37; Al -4.22 0.05 -7.37; Al 4.22 0.05 -7.37; Al 4.22 0.06 7.37; Al -4.22 0.06 7.37; Ru 4.22 -2.53 -7.37; Ru -4.22 -2.53 -7.37; Ru -4.22 -2.53 7.37; Ru 4.22 -2.53 7.37; Ru -6.33 -0.84 -6.17; Ru 6.33 -0.83 6.17; Ru 6.33 -0.84 -6.17; Ru -6.33 -0.83 6.17; Ru 2.11 0.89 -8.60; Ru -2.11 0.89 -8.61; Ru 2.11 0.89 8.61; Ru -2.11 0.89 8.61; Al 0.00 -5.11 -7.37; Al 0.00 -5.11 7.37; Al 2.11 -1.70 -8.62; Al -2.11 -1.70 -8.62; Al -2.11 -1.70 8.62; Al 2.11 -1.70 8.62; Al 2.11 3.47 -8.61; Al -2.11 3.47 -8.61; Al -2.11 3.47 8.62; Al 2.11 3.47 8.62; Ru 0.00 -0.82 -9.80; Ru 0.00 -0.82 9.80; Al 0.00 1.77 -9.79; Al 0.00 1.77 9.79; Al 0.00 -3.40 -9.79; Al 0.00 -3.40 9.80; Ru 4.22 -0.82 -9.80; Ru -4.22 -0.82 -9.80; Ru -4.22 -0.82 9.80; Ru 4.22 -0.82 9.80; Ru -6.33 0.89 -8.61; Ru 6.33 0.89 -8.61; Ru 0.00 4.35 -9.80; Ru 6.33 0.89 8.61; Ru -6.33 0.89 8.61; Ru 0.00 4.35 9.80; Al 4.22 1.77 -9.79; Al -4.22 1.77 -9.79; Al 4.22 1.77 9.79; Al -4.22 1.77 9.79; Al 2.11 0.00 -11.02; Al -2.11 0.00 -11.02; Al 2.11 0.00 11.02; Al -2.11 0.00 11.02; Ru 2.11 2.58 -11.08; Ru -2.11 2.58 -11.08; Ru 2.11 -2.59 -11.08; Ru -2.11 -2.59 -11.08; Ru 2.11 2.58 11.08; Ru -2.11 2.58 11.08; Ru 2.11 -2.59 11.08; Ru -2.11 -2.59 11.08; Al 0.00 -1.70 -12.17; Al 0.00 -1.70 12.17; Ru 0.00 0.87 -12.28; Ru 0.00 0.87 12.28; Al 0.00 3.47 -12.17; Al 0.00 3.47 12.17; Al 6.33 0.00 -11.02; Al -6.33 0.00 -11.02; Al -6.33 0.00 11.02; Al 6.33 0.00 11.02; Al -4.22 -1.70 -12.17; Al 4.22 -1.70 -12.17; Al -4.22 -1.70 12.17; Al 4.22 -1.70 12.17; Ru 0.00 -4.30 -12.28; Ru -4.22 0.87 -12.28; Ru 4.22 0.87 -12.28; Ru 0.00 -4.30 12.28; Ru -4.22 0.87 12.28; Ru 4.22 0.87 12.28; Ru -2.11 -0.75 -13.53; Ru 2.11 -0.75 -13.53; Al -2.11 1.85 -13.53; Al 2.11 1.85 -13.53; Al -2.11 -3.32 -13.53; Al 2.11 -3.32 -13.53; Ru -6.33 -0.75 -13.53; Ru 6.33 -0.75 -13.53"}, "notes_on_the_results": {"doubts": ["In r²SCAN, at the boundary, the cell without the guest is magnetic, which may be an artefact."]}, "run_times": ["relaxations with the learned potential PET-MAD, which propose the guest's sites, 3 runs (128 to 176 atoms): 80 to 176 s each on 16 vCPUs (AMD EPYC).", "r²SCAN relaxation, 7 runs (128 to 176 atoms): 93 to 319 s each on 8 vCPUs (AMD EPYC).", "r²SCAN single point, with a search for lower electronic states, in the DFT code (128 atoms): 162 s on 16 vCPUs (AMD EPYC).", "r²SCAN single point, with a search for lower electronic states, in the DFT code, 7 runs (128 to 176 atoms): 29 to 101 s each on one H200.", "PBEsol stresses of the perfect crystal, for its lattice, in the DFT code (2 atoms): 5 s on 16 vCPUs (AMD EPYC).", "PBEsol single point, with a search for lower electronic states, in the DFT code (128 atoms): 149 s on 16 vCPUs (AMD EPYC).", "PBEsol single point, with a search for lower electronic states, in the DFT code, 6 runs (128 to 176 atoms): 17 to 33 s each on one H200.", "RPBE stresses of the perfect crystal, for its lattice, in the DFT code (2 atoms): 5 s on 16 vCPUs (AMD EPYC).", "RPBE single point, with a search for lower electronic states, in the DFT code, 4 runs (128 to 176 atoms): 24 to 41 s each on one H200.", "RPBE single point, with a search for lower electronic states, in the DFT code, 3 runs (128 to 176 atoms): 21 to 40 s each on one H100.", "r²SCAN relaxation, 4 runs (176 atoms): 25 to 31 s each on one H200.", "r²SCAN relaxation (176 atoms): 26 s on one H100.", "r²SCAN single point, with a search for lower electronic states, in the DFT code (176 atoms): 74 s on one H100."]}